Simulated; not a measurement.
{"formula": "Ba2MgMoO6", "space_group": "Fm-3m", "property": "point defect", "of": {"defect": "Ni on Mg's site"}, "method": {"name": "r²SCAN supercell at one k-point, searched from several starting structures in PBEsol, corrected for its size, and set against HSE06's band edges", "program": "VASP 6.6.1, with our DFT code for the band edges and the permittivity, and pydefect 0.10.1 for the correction", "known_error": "Twenty-nine levels of Ti to Cu, nearly all in tetrahedral semiconductors, were 0.2 eV from measured ones on average, but both in gaps of over 3.5 eV were 0.8 too high; formation energies were 0.5 eV off for Schottky and Frenkel pairs, nearly all in halides, and a like calculation of neutral oxygen vacancies was 0.8 eV off."}, "notes": ["The remaining notes are on the crystal's structure and ground state.", "The gap in r²SCAN is typically 20 to 30% too narrow, by our tests."], "caution": "Some of these results are doubtful; see the notes after them.", "structure": {"cell": {"a": 8.098}, "sites": [["Ba", "8c", 0.25, 0.25, 0.25], ["Mg", "4a", 0, 0, 0], ["Mo", "4b", 0.5, 0.5, 0.5], ["O", "24e", 0.2618, 0, 0]], "relaxed_in": "r²SCAN", "starting_structure": "a calculated one from the Materials Cloud three-dimensional crystals database, as copied in the data set Massive Atomic Diversity"}, "values": {"stable_charges": null, "transition_levels": null, "formation_energy_with_fermi_level_at_valence_band_top_eV": null, "formation_energy_with_fermi_level_in_mid_gap_eV": null}, "ground_state": {"method": "r²SCAN", "program": "our DFT code", "energy_above_hull_meV_per_atom": 0, "magnetic_order": "none"}, "notes_on_the_results": {"notes": ["Charges from +4 to −2 were calculated, in a supercell of 60 atoms whose images lie 9.9 Å apart. There, at one mean-value k-point, away from Γ, VASP relaxed 33 defect structures with PBEsol, and then, with r²SCAN, the best at each charge that the defect held. A relaxation stops, often at its first step in the second functional, once it is predicted to gain under 4 meV more in the first or 8 meV in the second, and that gain is counted. One that runs out of steps may have up to 50 meV left. The size correction (after Kumagai and Oba) uses a static permittivity of 23.", "The band edges are HSE06's, by our DFT code, 3.5 eV apart. Aligned by the mean electrostatic potential, HSE06's valence-band top lies 0.75 eV below r²SCAN's, and its conduction-band bottom 0.24 eV above r²SCAN's, whose gap is 2.47 eV with the supercell's settings. Unless it is said below, a deep level stays put while those edges move, so its depth changes by that edge's shift.", "The defect's levels aren't settled, since at a charge of −2 a run didn't finish or didn't settle.", "The study goes on without counting those runs of the defect, so none of the numbers below is settled. As the Fermi level rises through the gap, the defect's charge goes from +4 to +3, then +2, then 0. (+4/+3) lies 0.94 eV above the valence-band top and 2.52 eV below the conduction-band bottom. (+3/+2) lies 0.99 eV above the valence-band top and 2.46 eV below the conduction-band bottom. (+2/0) lies 1.35 eV above the valence-band top and 2.11 eV below the conduction-band bottom. It takes more than one electron at once (negative U), and there the charge +1 lies 0.18 eV higher.", "At a charge of 0, with two unpaired electrons and 82% of the atoms' spin on one Ni, it has 6 O at 2.11 Å, where Mg had 6 O at 2.12 Å. At a charge of +2, it has 6 O at 1.97 Å, where Mg had 6 O at 2.12 Å. At a charge of +3, with one unpaired electron and 59% of the atoms' spin on two O, it has 6 O at 1.86 to 1.97 Å, where Mg had 6 O at 2.12 Å. At a charge of +4, with two unpaired electrons and 69% of the atoms' spin on five O, it has 6 O at 1.84 to 1.94 Å, where Mg had 6 O at 2.12 Å.", "Formation energy, not settled: 0.10 eV with the Fermi level in mid-gap (−4.53 eV at the valence-band top and 0.10 eV at the conduction-band bottom), under the conditions of growth that favour the defect most, with chemical potentials, counted from the elements at 0 K, of −1.47 eV for Ni and −5.23 eV for Mg, in equilibrium with solid Ba₂NiMoO₆ from the Materials Project. Where the energy is below zero, the defect would form until it had moved the Fermi level.", "At a charge of +2 the defect can capture an electron from the conduction-band bottom, which frees 1.93 eV. Its luminescence isn't settled, since its levels aren't, so these numbers are only for information. The atoms then move, by 1.6 amu^½ Å in mass-weighted distance, and give 0.78 eV to phonons, so the emission peaks at 1.15 eV. Of that relaxation, 0.08 eV is the correction for the cell's size, mostly for the ions' polarisation beyond it. The motion and its forces are only those within the cell. By the forces that set off that motion, the phonons' mean energy is 65 meV, and so the Huang–Rhys factor is 12. That makes the band 0.53 eV wide at half its height in the cold, and 0.58 eV at 300 K. The two states' parabolas cross 0.42 eV up, which is the classical barrier to capture without light. Any error in HSE06's gap passes into these energies. This capture is at the level (+2/+1), 1.53 eV above the valence-band top and 1.93 eV below the conduction-band bottom. That isn't among the levels above, since the state at a charge of +1 misses being stable by 0.18 eV where it comes nearest. In that state, with one unpaired electron and 74% of the atoms' spin on one Ni, it has 6 O at 1.95 to 2.11 Å, where Mg had 6 O at 2.12 Å.", "At a charge of −2 at least one starting structure didn't settle, or rearranged the whole cell, and is left out. Where Ni has a partly filled d or f shell, its levels are less sure, since r²SCAN misplaces such a shell.", "No charge more positive than +4 was calculated, though it may reach one, so a level may be missing, and the formation energy too high. An electron that might trap itself beside it wasn't sought. Only the nearest neighbours are listed, so longer bonds may be left out."]}, "run_times": {"this_property": ["Our DFT code, r²SCAN single point (10 atoms, 4×4×4 k-mesh): 5 s on 4 vCPUs (AMD EPYC).", "Our DFT code, HSE06 single point (10 atoms, 4×4×4 k-mesh): 8 s on 16 vCPUs (AMD EPYC).", "Our DFT code, r²SCAN single point with band energies (10 atoms, 5×5×5 k-mesh, bands at 4 k-points): 6 s on 4 vCPUs (Intel Xeon).", "Our DFT code, r²SCAN DFPT Γ-point phonons, permittivity and Born charges with their ground state (10 atoms, 5×5×5 k-mesh, further k-points of its own for the field's response): 22 s on 16 vCPUs (Intel Xeon).", "pydefect, finite-size charge corrections, 38 runs: 1 to 3 s each on 4 vCPUs, summing to 84 s.", "Its runs, timed or not, include those on the perfect crystal, and any on an element, but not those behind its hull of competing phases."]}}